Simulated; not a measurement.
{"formula": "Pd4Sn", "space_group": "Fdd2", "property": "Mössbauer parameters", "of": {"nucleus": "119Sn"}, "method": {"name": "r²SCAN", "program": "dft", "known_error": "In our tests its isomer shifts missed 27 measured ones by 0.12 mm/s on average, and its splittings were typically a quarter off, and too large for tin(II)."}, "notes": ["The parameters are for atoms at rest. Velocities are for the γ ray of 23.87 keV. The splitting has the sign of eQVzz, for the excited level's tabulated quadrupole moment Q of −132 mb (Stone, IAEA, INDC(NDS)-0833, 2021).", "The isomer shift is against CaSnO₃ or SnO₂, from the density at the nucleus by a straight line that is fitted to the measured shifts of 27 sites. How well it ranks similar crystals hasn't been tested.", "Spin–orbit coupling is left out, which can move the gradients at and beside Sn. In our tests it moved some heavy elements' by next to nothing, and Bi's in Bi₂Se₃ by over half."], "values": {"sites": {"Sn": {"isomer_shift_mm_per_s": 1.52, "quadrupole_splitting_mm_per_s": -0.44, "Vzz_1e21_V_per_m2": 5.23, "asymmetry": 0.24, "Vzz_axis": "at 38° to its shortest bond (to Pd)"}}}, "structure": {"cell": {"a": 9.635, "b": 13.622, "c": 4.88}, "sites": [["Pd", "16b", 0.0235, 0.1984, 0], ["Pd", "16b", 0.0305, 0.0989, 0.5138], ["Sn", "8a", 0, 0, 0.0339]], "relaxed_in": "r²SCAN", "starting_structure": "a calculated one from the Alexandria database"}, "ground_state": {"method": "r²SCAN", "program": "dft", "energy_above_hull_meV_per_atom": 57, "magnetic_order": "none"}, "notes_on_the_results": {"notes": ["By Löwdin's projections, Sn's valence shell holds 1.33 s and 2.60 p electrons, of which the p orbital along the axis of Vzz holds 0.85 electrons, and the two across it 0.88 each on average. These counts move charge from anions to cations, so they compare only between sites with like neighbours, and to about 0.03 electron. In our tests an imbalance of under 0.2 electron followed the gradient poorly. In a few test crystals an s electron was worth about +3.6 mm/s of shift, and a p electron −0.4."]}, "run_times": {"this_property": ["r²SCAN single point with electric field gradients, 2 runs (10 atoms): 28 s (1,280 k-points) and 2.0 min (2,592 k-points) on 16 vCPUs.", "r²SCAN single point (10 atoms, 500 k-points): 44 s on 4 vCPUs (AMD EPYC).", "Together these used 43 vCPU-minutes."]}}